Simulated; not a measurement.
{"formula": "Ca3In2As4", "space_group": "Pnnm", "property": "point defect", "of": {"defect": "Ca vacancy", "site": ["Ca", "4g", 0.2779, 0.1954, 0]}, "method": {"name": "r²SCAN+rVV10 supercell at one k-point, searched from several starting structures in PBEsol, corrected for its size, and set against HSE06's band edges", "program": "VASP 6.6.1, with our DFT code for the band edges and the permittivity, and pydefect 0.10.1 for the correction"}, "notes": ["Charges from +2 to −2 were calculated, in a supercell of 72 atoms whose images lie 10.9 Å apart. There, at one mean-value k-point, away from Γ, VASP relaxed 30 defect structures with PBEsol, and then, with r²SCAN+rVV10, the best at each charge that the defect held. A relaxation stops, often at its first step in the second functional, once it is predicted to gain under 4 meV more in the first or 8 meV in the second, and that gain is counted. One that runs out of steps may have up to 50 meV left. The size correction (after Kumagai and Oba) uses a static permittivity of 16 to 24 by axis. Of two sites it is on the one that is lowest at a charge of −2, by 0.12 eV in PBEsol. Its other charges were started only there, and on another site its levels may differ.", "At a charge of 0 or above, the vacancy's holes can bond the anions around it in many ways. So further starting structures brought those anions together, or moved one towards the empty site. The most promising new structures, if any, were also relaxed in r²SCAN+rVV10, and count where it finds them clearly lower. A still lower one isn't ruled out."], "caution": "Some of these results are doubtful; see the notes after them.", "structure": {"cell": {"a": 6.606, "b": 16.095, "c": 4.314}, "sites": [["Ca", "2a", 0, 0, 0], ["Ca", "4g", 0.2779, 0.1954, 0], ["In", "4g", 0.14, 0.4117, 0], ["As", "4g", 0.2289, 0.827, 0], ["As", "4g", 0.2576, 0.5708, 0]], "relaxed_in": "r²SCAN+rVV10", "starting_structure": "a calculated one from the Materials Project"}, "values": {"host_band_gap_eV": 0.88, "stable_charges": [0, -1, -2], "transition_levels": [{"charges": "0/-1", "above_valence_band_eV": 0.01, "below_conduction_band_eV": 0.86, "kind": "shallow acceptor"}, {"charges": "-1/-2", "above_valence_band_eV": 0.04, "below_conduction_band_eV": 0.83, "kind": "shallow acceptor"}], "formation_energy_with_fermi_level_at_valence_band_top_eV": {"0": 1.8, "-1": 1.81, "-2": 1.85}, "formation_energy_with_fermi_level_in_mid_gap_eV": 0.98, "growth_for_these_energies": {"favours_the_defect": "most", "chemical_potentials_from_elements_at_0_K_eV": {"Ca": -2.6}, "in_equilibrium_with": ["solid CaAs₃ from the Materials Project", "solid InAs from the Materials Project"]}, "opposite_growth": {"chemical_potentials_from_elements_at_0_K_eV": {"Ca": -1.89}, "in_equilibrium_with": ["solid CaIn₂As₂ (structure by analogy)", "solid Ca₃InAs₃ (structure by analogy)"], "adds_to_formation_energy_eV": 0.72}}, "ground_state": {"method": "r²SCAN+rVV10", "program": "our DFT code", "energy_above_hull_meV_per_atom": 0, "magnetic_order": "none"}, "notes_on_the_results": {"notes": ["Aligned by the mean electrostatic potential, HSE06's valence-band top lies 0.13 eV below r²SCAN+rVV10's, and its conduction-band bottom 0.10 eV above r²SCAN+rVV10's, whose gap is 0.65 eV with the supercell's settings. Unless it is said below, a deep level stays put while those edges move, so its depth changes by that edge's shift.", "The level (0/−1) is shallow: no deeper state of its hole was found by a search that began in PBEsol, and a hydrogen-like model with a calculated band mass of 0.27 free-electron masses binds it by roughly 0.01 eV. The level (−1/−2) is shallow: no deeper state of its hole was found by a search that began in PBEsol, and a hydrogen-like model with a calculated band mass of 0.27 free-electron masses binds it by roughly 0.04 eV.", "At a charge of −2, its 6 nearest As (at first 2.95 to 3.37 Å away) move by up to 0.2 Å outwards, and its nearest In (at first 3.60 Å away) moves about 0.1 Å inwards.", "With the Fermi level at the valence-band top, the formation energy is 3.31 eV at a charge of +2 and 3.24 eV at +1. By these runs those charges are never stable, and in a larger cell the defect may not keep them.", "The remaining notes are on the crystal's structure and ground state.", "Learned potentials relaxed some other structures of this formula and put them higher, and DFT didn't calculate them, so one may still be lower.", "At its size, the gap in r²SCAN+rVV10 is typically 20 to 40% too narrow, by our tests, and can be under half the real one."], "on_the_method": {"known_error": "This sort of defect wasn't checked systematically, but donors' levels deeper than 0.1 eV were 0.4 eV from measured ones on average, and anion vacancies' 0.6 eV; formation energies were 0.5 eV off for Schottky and Frenkel pairs, nearly all in halides, and a like calculation of neutral oxygen vacancies was 0.8 eV off."}}, "run_times": {"this_property": ["Our DFT code, r²SCAN single point, 2 runs (18 atoms): 15 s (24 k-points) and 22 s (84 k-points) on 4 vCPUs (AMD EPYC).", "Our DFT code, r²SCAN single point with band energies (18 atoms, 48 k-points, bands at 90 k-points): 24 s on 16 vCPUs (AMD EPYC).", "Our DFT code, r²SCAN single point with band energies (18 atoms, 48 k-points, bands at 4 k-points): 20 s on 4 vCPUs (AMD EPYC).", "Our DFT code, HSE06 single point with band energies (18 atoms, 32 k-points, bands at 1 k-point): 1.9 min on 32 vCPUs (Intel Xeon).", "Our DFT code, r²SCAN single point with band energies (18 atoms, 64 k-points, bands at 4 k-points): 21 s on 4 vCPUs (AMD EPYC).", "Our DFT code, r²SCAN DFPT Γ-point phonons, permittivity and Born charges with their ground state (18 atoms, 84 k-points, further k-points of its own for the field's response): 8.8 min on 16 vCPUs (Intel Xeon).", "pydefect, finite-size charge corrections, 24 runs: 2 to 4 s each on 4 vCPUs (AMD EPYC), summing to 56 s.", "Its runs, timed or not, include those on the perfect crystal, and any on an element, but not those behind its hull of competing phases."]}}